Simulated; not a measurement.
{"formula": "La4PN2Te2", "space_group": "C2/m", "property": "orbital make-up of the electronic states", "method": {"name": "r²SCAN+rVV10, with Löwdin's projections of the states", "program": "our DFT code", "known_error": "In our tests on 61 crystals, our DFT code and VASP agreed within 0.05 eV on a centre and 1 point on a share nine times in ten, but another choice of orbitals often changes a share by 10 to 60% of itself, and typically moves a centre by 0.1 eV, or by 0.3 for an early metal's d and 0.7 for a metal's p."}, "notes": ["Our DFT code projects the states on free atoms' orbitals, made orthogonal by Löwdin's method, and our own script averages over energy, so counts and shares are approximate.", "A shell's centre is the mean energy of the middle 80% of its filled states, over all its element's atoms, and its marks are the means around their 10% and 90% points. Its count includes its share of the bonds, so a formally empty shell has one too.", "What a shell has below the lowest energy that is counted, as in the 2s bands of N, O and F, is left out, so its count can be short.", "Energies are from the valence-band top, and states are counted down to −12 eV, or −17 for Te 5s. A shell may have gaps between its marks, so its centre is a mean and needn't be a level. Weight in a distant band can pull a mark far out, and the centre too.", "The shares of the highest filled and the lowest empty state are means over any states that are degenerate with them. Those within 0.3 eV can differ, since a flatter band nearby can outweigh that state.", "The rest of the states lies in shells that aren't named, such as most elements' outer s, or in no orbital, as between the atoms. Most metals' empty p shells aren't projected on, so their neighbours' counts and shares take in part of that weight.", "The d shell of La is wide enough to take in part of the neighbours' states, so its weight in the filled states can be too high.", "The f shell of La is empty in the free atom, so its count is mixed in from other states, and its weight in the filled states depends much on the projection.", "r²SCAN puts the empty f levels of La too low, so their share of the lowest empty states can be too high.", "These states are calculated without spin–orbit coupling, which would split Te 5p.", "The remaining notes are on the crystal's structure and ground state.", "Where the moments lie on non-metals, the gap in r²SCAN+rVV10 can be far narrower than a hybrid functional's.", "r²SCAN+rVV10 can choose the wrong magnetic order, or give one to a crystal that really has none."], "values": {"filled_shells": {"La 5d": {"electrons_per_atom": 1.8, "centre_eV": -2.32, "lower_mark_eV": -9.0, "upper_mark_eV": -0.8}, "La 4f": {"electrons_per_atom": 0.2, "centre_eV": -1.08, "lower_mark_eV": -4.8, "upper_mark_eV": -0.3}, "P 3p": {"electrons_per_atom": 3.7, "centre_eV": -1.37, "lower_mark_eV": -2.6, "upper_mark_eV": -0.4}, "N 2p": {"electrons_per_atom": 3.8, "centre_eV": -1.35, "lower_mark_eV": -2.2, "upper_mark_eV": -0.5}, "Te 5s": {"electrons_per_atom": 1.7, "centre_eV": -10.04, "lower_mark_eV": -10.4, "upper_mark_eV": -9.6}, "Te 5p": {"electrons_per_atom": 4.6, "centre_eV": -1.64, "lower_mark_eV": -2.8, "upper_mark_eV": -0.4}}, "shares_within_0.3_eV_of_the_valence_band_top_percent": {"Te 5p": 40, "P 3p": 22, "N 2p": 20, "La 5d": 7, "La 4f": 7, "the rest": 3}, "shares_within_0.3_eV_of_the_conduction_band_bottom_percent": {"P 3p": 40, "Te 5p": 23, "La 5d": 13, "N 2p": 12, "La 4f": 7, "Te 5s": 1, "the rest": 4}, "shares_of_the_highest_filled_state_percent": {"Te 5p": 58, "N 2p": 16, "P 3p": 12, "La 4f": 10, "La 5d": 1, "the rest": 2}, "shares_of_the_lowest_empty_state_percent": {"P 3p": 36, "Te 5p": 20, "La 5d": 17, "N 2p": 17, "La 4f": 7, "Te 5s": 1, "the rest": 3}}, "structure": {"cell": {"a": 16.294, "b": 4.23, "c": 7.539, "beta": 111.5}, "sites": [["La", "4i", 0.2135, 0, 0.1588], ["La", "4i", 0.4604, 0, 0.2325], ["P", "2a", 0, 0, 0], ["N", "4i", 0.3238, 0, 0.0177], ["Te", "4i", 0.1278, 0, 0.5212]], "relaxed_in": "r²SCAN+rVV10", "starting_structure": "a calculated one from the Alexandria database"}, "ground_state": {"method": "r²SCAN+rVV10", "program": "our DFT code", "energy_above_hull_meV_per_atom": 111, "magnetic_order": "antiferromagnetic"}, "run_times": {"this_property": ["Our DFT code, r²SCAN+rVV10 single point with density of states (18 atoms, 84 k-points, 416-point k-mesh for the density of states, spin-polarised): 1.8 min on 16 vCPUs (AMD EPYC)."]}}